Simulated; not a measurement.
{"formula": "K2Hg(CN)4", "space_group": "Fd-3m", "property": "the elastic constants, and the bulk, shear and Young's moduli, in a hybrid", "method": {"name": "small strains in a hybrid, starting from the crystal as relaxed in B3LYP", "program": "dft", "run_in": "B3LYP", "as_run": ["The DFT code strained the relaxed crystal in B3LYP. Its stresses are corrected for a coarse k-mesh by runs of r²SCAN."], "in_general": "The crystal is strained slightly along each independent direction, in the hybrid that relaxed it and its own magnetic order. Each cell's atoms are relaxed on a coarse k-mesh, and r²SCAN's change of stress on a fine one corrects for that, except in a magnetic or correlated insulator, or where a strain nearly closes r²SCAN's gap. The moduli are Hill's means at 0 K. The DFT code relaxes the crystal and each strained cell's atoms, and gives the stresses. Our own scripts combine them and fit the constants."}, "notes": ["The DFT code strained the relaxed crystal in B3LYP. Its stresses are corrected for a coarse k-mesh by runs of r²SCAN."], "values": {"bulk_modulus_in_GPa": 15, "shear_modulus_in_GPa": 4, "Young's_modulus_in_GPa": 10}, "structure": {"origin_choice": 2, "cell": {"a": 13.055}, "sites": [["K", "16c", 0, 0, 0], ["Hg", "8b", 0.375, 0.375, 0.375], ["C", "32e", 0.2766, 0.2766, 0.2766], ["N", "32e", 0.2255, 0.2255, 0.2255]], "relaxed_in": "B3LYP", "starting_structure": "a calculated one from the Materials Project"}, "notes_on_the_results": {"notes": ["Elastic constants in GPa (atoms relaxed under strains of about 1%): C₁₁ = 21.1, C₁₂ = 11.7, C₄₄ = 3.2.", "A polycrystal, by Hill's mean: bulk modulus 14.8 GPa, shear modulus 3.8 GPa, Young's modulus 10.4 GPa, Poisson's ratio 0.38.", "Held at the hybrid's lattice and not its own, and with its atoms relaxed, r²SCAN gives a bulk modulus of 12.5 GPa and a shear modulus of 3.5 GPa."]}, "run_times": {"this_calculation": ["r²SCAN relaxation in a fixed cell for the elastic constants, 3 runs (22 atoms, 4×4×4 k-mesh): from 7 s to 17 s (both of those: 4 steps) on 16 vCPUs (AMD EPYC), summing to 38 s.", "B3LYP relaxation in a fixed cell for the elastic constants, 2 runs (22 atoms, 2×2×2 k-mesh): 13 s (2 steps) and 33 s (3 steps) on 16 vCPUs.", "r²SCAN single point for the elastic constants, 4 runs (22 atoms): from 7 s (2×2×2 k-mesh) to 16 s (4×4×4 k-mesh) on 4 vCPUs (AMD EPYC), summing to 45 s.", "Together these used 25 vCPU-minutes."]}}